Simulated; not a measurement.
{"formula": "MgZnGe2O6", "space_group": "C2/c", "property": "effective masses", "method": {"name": "r²SCAN without spin–orbit coupling or phonons, as the bare bands' conductivity masses, averaged over each edge's carriers at 300 K", "program": "The DFT code and BoltzTraP2 26.3.1", "known_error": "We have no test on bands as narrow as its holes', whose masses depend strongly on the functional, and whose real carriers often hop as small polarons, while in our tests the electrons' masses of 12 semiconductors were 8% off HSE06's."}, "notes": ["A carrier's mass is the harmonic mean over directions.", "The distance to the next band is the least at one k-point, among the states within 0.1 eV of the edge.", "Coordinates of k are in the reciprocal axes of the conventional cell.", "The remaining notes are on the crystal's structure and ground state.", "The gap in r²SCAN is typically 20 to 30% too narrow, by our tests."], "structure": {"cell": {"a": 9.701, "b": 9.017, "c": 5.175, "beta": 102.51}, "sites": [["Mg", "4e", 0, 0.0931, 0.25], ["Zn", "4e", 0, 0.7343, 0.25], ["Ge", "8f", 0.1998, 0.4067, 0.2802], ["O", "8f", 0.1164, 0.0873, 0.6323], ["O", "8f", 0.1168, 0.2551, 0.1152], ["O", "8f", 0.1401, 0.4327, 0.5823]], "relaxed_in": "r²SCAN", "starting_structure": "a calculated one from the Alexandria database"}, "values": {"electron_mass_mₑ": 0.34, "electron_masses_by_direction_mₑ": {"at 4° from the normal to the ab plane": 0.31, "at 4° from a": 0.35, "along b": 0.37}, "electron_density_of_states_mass_mₑ": 0.34, "effective_density_of_conduction_states_at_300_K_per_cm3": 4.9e+18, "conduction_bottom_at": "Γ", "distance_to_the_next_conduction_band_eV": 2.6, "hole_mass_mₑ": 3.7, "hole_masses_by_direction_mₑ": {"at 2° from [10−1]": 1.8, "at 23° from the normal to the ab plane": 7.9, "along b": 8.3}, "hole_density_of_states_mass_mₑ": 8.2, "effective_density_of_valence_states_at_300_K_per_cm3": 5.9e+20, "valence_top_at": "zone-boundary point k = (1, 0, 0)", "distance_to_the_next_valence_band_eV": 0.0}, "ground_state": {"method": "r²SCAN", "program": "dft", "energy_above_hull_meV_per_atom": 20, "magnetic_order": "none"}, "run_times": {"this_property": ["r²SCAN single point with band energies, 5 runs (20 atoms, 48 k-points): from 10 s (bands at 89 k-points) to 23 s (bands at 320 k-points) on 16 vCPUs (AMD EPYC), summing to 83 s.", "r²SCAN single point with band energies (20 atoms, 48 k-points, bands at 1 k-point): 12 s on 4 vCPUs (AMD EPYC).", "BoltzTraP2, band interpolation and Boltzmann transport (20 atoms, 5 bands, 622 irreducible k-points): 9 s on 4 vCPUs (Intel Xeon).", "Together these used 24 vCPU-minutes."]}}